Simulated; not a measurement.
{"formula": "MnAuAl", "space_group": "P6_3/mmc", "property": "magnetic moments under pressure", "method": {"name": "r²SCAN, from cells of slightly less and more volume with the shape and atoms relaxed, at 0 K", "program": "dft", "known_error": "In our tests of r²SCAN on three strongly magnetic metals, the net moment's fall with pressure was within 12% of the measured one in two of them, but three times too small in YFe₂, and in 29 crystals whose d ln m/d ln V was 1 or more, another meta-GGA found no magnetic order in half, and typically differed by a factor of two in the rest."}, "notes": ["r²SCAN can give V, Cr or Mn moments that are too large, or that the real metal lacks, and may then make it far too soft. In one test, on ten metals in which a third or more of the atoms were of those elements and had at least 1 μB, three bulk moduli were 24 to 43% below the measured ones, and the rest within 18%.", "The values leave out spin–orbit coupling.", "The remaining notes are on the crystal's structure and ground state.", "r²SCAN can give a metal moments that are too large, or that the real one lacks, and can choose the wrong order.", "r²SCAN's large moments on Mn made several metals' volumes over 5% too large in our tests."], "caution": "The crystal's structure or ground state is in some doubt; see the notes after the results.", "values": {"log_moment_slope_with_log_volume": 0.44, "hydrostatic_bulk_modulus_GPa": 117}, "structure": {"cell": {"a": 4.4, "c": 5.673}, "sites": [["Mn", "2a", 0, 0, 0], ["Au", "2c", "1/3", "2/3", 0.25], ["Al", "2d", "1/3", "2/3", 0.75]], "relaxed_in": "r²SCAN", "starting_structure": "a calculated one from the Alexandria database"}, "ground_state": {"method": "r²SCAN", "program": "dft", "energy_above_hull_meV_per_atom": 9, "magnetic_order": "antiferromagnetic"}, "notes_on_the_results": {"notes": ["With 2% less and more volume (steps of 0.02 in ln V), and the shape and atoms relaxed, in the same magnetic order, the pressure changes by +2.45 and −2.22 GPa, which is a bulk modulus of 117 GPa. Each 1% of volume changes a by 0.25% and c by 0.49%.", "The integral of the spin density's size, which is 1.48 μB per atom, changes by −0.91% when squeezed and by +0.87% when stretched, so d ln m/d ln V is 0.44.", "The remaining notes are on the crystal's structure and ground state.", "In its magnetic order, a distortion strains the crystal by up to 0.2% and shifts atoms by up to 0.01 Å, which is averaged out in the structure that is given."]}, "run_times": {"this_property": ["r²SCAN relaxation in a fixed cell, 6 runs (12 atoms, 480 k-points, spin-polarised): from 11 s (1 step) to 34 s (3 steps) on 16 vCPUs, summing to 2.4 min."]}}